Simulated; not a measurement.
{"material": "amorphous B₀.₇Dy₀.₃O₁.₅ on 4H-SiC", "family": "amorphous insulators on GaN and silicon carbide", "design": {"channel": "4H-SiC", "host": "B", "guest": "Dy", "share": 0.3, "nitrogen": 0}, "what": "band alignment of amorphous B₀.₇Dy₀.₃O₁.₅ on 4H-SiC(0001)", "method": "The line-up is the mean of 10 stacks in r²SCAN, and the insulator's edges are the median of 6 vibrating cells in dielectric-dependent PBE0. All were quenched with the learned potential PET-MAD. The channel's edges are HSE06's, with spin–orbit coupling. The code is our DFT code, but for the channel's lattice and spin–orbit shift and the permittivity, which are VASP's. The interfaces are abrupt, with no interlayer. A stack has a gap if r²SCAN gives it over 0.3 eV at its one k-point. The others are averaged in, and the barriers are unsound if they are the majority. The optical permittivity is from r²SCAN in VASP.", "check_against_measurements": {"summary": "Barriers for holes were compared with 18 photoemission values from three groups, mostly of simple oxides on GaN. A change of insulator within one group's values was 0.63 eV off, against 1.03 eV for predicting no change, but among the metal oxides alone it was hardly better than predicting no change. Barriers for electrons failed the same check (1.6 eV off, no better than no change), and oxynitrides, the interface's own dipole and the other properties are unchecked.", "properties": {"barrier for holes": {"bar": "missed, with an error in a change of 0.63 eV, where 0.5 was allowed and predicting no change gives 1.03", "least_change_taken_as_resolved": "0.65 eV"}}, "failed": {"barrier for electrons": "an error in a change of 1.63 eV, against a bar of 0.50 and 1.60 for predicting no change"}}, "known_limit": "Against 12 measured cases on GaN and SiC, ten of this method's conduction edges were within about 0.8 eV, as often high as low. MgO's was about 3 eV too low, and that of an oxide of Al and Ti 1.5 eV too high. So a change in the barrier for electrons between insulators was no better than predicting none. Where our DFT code holds a lanthanide's 4f shell in the core, it uses pslibrary's PAW files with an added f projector. That projector was set by agreement with VASP, so a repeat in VASP isn't wholly independent.", "caveats": ["The learned potential treated Dy as Y. DFT has Dy with its 4f shell in the core, so the edges leave out any 4f levels.", "By our own rule, a cell is partly crystallised if its cations' strongest Bragg peak is over half a perfect crystal's. Glassy ones have 0.15 to 0.4 of it, and some lie between.", "The hybrid's gaps of these glasses can miss those of real films by about 2 eV either way. Silica's is 9.9 eV against a measured 8.9 (Afanas'ev and Stesmans, 2000), and MgO's barriers on GaN are 2.3 eV for holes and 0.1 for electrons, against a measured 1.2 and 2.8 (Supardan and colleagues, 2019)."], "percent_of_stacks_with_a_gap": 100.0, "channel_gap_ev": 3.137, "values": {"electron_barrier_ev": 2.364, "hole_barrier_ev": 2.578, "insulator_gap_ev": 8.079, "density_g_cm3": 4.16, "optical_permittivity": 2.632}, "standard_errors_of_sampling": {"electron_barrier_ev": 0.139, "hole_barrier_ev": 0.153, "insulator_gap_ev": 0.084, "density_g_cm3": 0.054, "optical_permittivity": 0.024}, "partly_crystallised_but_counted_with_the_rest": {"stacks": "0 of 10", "cells_of_the_glass": "0 of 6"}, "definitions": "The barrier for holes is the channel's valence edge less the insulator's, and that for electrons is the insulator's conduction edge less the channel's. By our own rule, the glass's valence edge passes over one filled level for every 20 anions, which in oxides usually puts it 0.2 to 0.7 eV under the highest, and with nitrogen can put it further. Its conduction edge passes over up to as many empty levels that are spread over fewer than ten atoms.", "run_times": ["r²SCAN and HSE06 on the channel's crystal in our DFT code (8 atoms): 8 s on 16 vCPUs (Intel Xeon).", "melt, quench and vibrations of the glass with PET-MAD, 6 runs (125 atoms): 1,876 to 4,051 s each on 4 vCPUs (AMD EPYC, Intel Xeon).", "r²SCAN relaxation of the glass in our DFT code, 6 runs (125 atoms): 214 to 1,326 s each on 16 vCPUs (AMD EPYC, Intel Xeon).", "levels of the glass in our DFT code, once with HSE06 and twice with dielectric-dependent PBE0, 6 runs (125 atoms): 291 to 507 s each on 16 vCPUs (AMD EPYC, Intel Xeon).", "melt and quench of the insulator on the channel with PET-MAD, 10 runs (290 atoms): 1,054 to 2,074 s each on 16 vCPUs (AMD EPYC, Intel Xeon).", "r²SCAN relaxation of the stack in our DFT code, 10 runs (386 atoms): 244 to 635 s each on 16 vCPUs (AMD EPYC, Intel Xeon)."]}